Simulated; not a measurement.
{"material": "amorphous SiO₂/largely crystalline HfO₂ with an oxide layer of 75% Ta and 25% Sc", "family": "dipole layers between amorphous silica and largely crystalline hafnia", "design": {"dopant": "Sc", "codopant": "Ta", "share": 75}, "added_cations_1e14_per_cm2": {"Sc": 1.81, "Ta": 5.44}, "method": "Learned potentials made this structure. NEP89 quenched the two films, and PET-MAD relaxed them, and then, with every mass set to 25 u, melted the middle of the stack at 5000 K, held it at 3200 K for 4.5 ps, cooled it to 1400 K in 9 ps and then to 100 K, and relaxed it. r²SCAN at 500 eV (PAW, Γ point, dipole correction) then relaxed it for up to 12 steps, towards 0.12 eV/Å. Atoms tagged 0 stayed where the potentials put them, and those tagged 2 moved as one body. The undoped stacks' and crystalline oxides' values were calculated beforehand in the DFT code, with the same PAW files. A threshold shift is the vacuum step of a blank, which is the same stack with a layer of HfO₂, less this stack's.", "check_against_measurements": "This method missed its check: for six elements, differences between mean shifts were 0.32 V off, where 0.25 was allowed and predicting no change gives 0.44. That supports a large change's direction, and not its size. The other quantities are unchecked. Measured with Sc alone, in other stacks: −0.05 V for a whole film of its oxide, with fixed charge taken out (Adachi et al., ECS Transactions 11(4), 157, 2007).", "limits": "There is no silicon channel, gate metal or fixed charge, and the layer was put at the interface by hand. The potentials have no explicit long-range electrostatics. PET-MAD's energies favour large dipoles more than r²SCAN's do, so it probably exaggerates differences between layers. The slab's free faces can set its gap. The melt's height is fixed by an assumed volume for each oxide, which the added thickness mostly repeats.", "note": "This is one small glass. Its step scatters from glass to glass by 0.6 to 1.2 V, depending on the layer, so only the mean of many is a prediction. A state's shares are as the DFT code divides it among the atoms, and another division would give other shares.", "zero_of_the_shifts": "The blank only adds HfO₂ to HfO₂, which should shift nothing, yet its vacuum step lies 0.26 ± 0.05 V from that of the stack with no layer, for an unknown cause. So the zero of these shifts is unsure by about that much, and those from the blank were mostly more negative than the measured ones. This layer's mean shift is negative from the blank and positive from the stack with no layer, so the calculation doesn't show which way it moves a threshold.", "threshold_shift_of_all_cells_V": {"mean": -0.075, "standard_error": 0.071, "cells": 124, "mean_from_the_stack_with_no_layer": 0.193}, "r2SCAN": {"vacuum_step_hafnia_less_silica_eV": -1.21, "slab_gap_eV": 3.653, "highest_filled_state_shares": {"O": 0.96, "Si": 0.03, "Hf": 0.01, "Sc": 0.01, "Ta": 0.01}, "lowest_empty_state_shares": {"O": 0.35, "Si": 0.0, "Hf": 0.03, "Sc": 0.01, "Ta": 0.6}, "threshold_shift_V": -0.417, "largest_force_left_eV_per_angstrom": 0.102, "dopants": {"Sc": {"effective_coordination_number": 4.88, "oxygen_bond_angstrom": 2.079, "share_of_its_oxygens_on_Si": 0.2, "share_of_its_oxygens_on_Hf": 0.7}, "Ta": {"effective_coordination_number": 4.91, "oxygen_bond_angstrom": 1.919, "share_of_its_oxygens_on_Si": 0.33, "share_of_its_oxygens_on_Hf": 0.46}}, "Si_O_Si_bridges": 42, "oxygens_on_one_Si": 12, "O_O_bonds": 0}, "structure_from_the_learned_potentials": {"cell_angstrom": [10.5, 10.5, 30.0], "elements": "O O O Si O Si Si Si O O O O O O Si O Si Si O O O O O O Si O Si O O Si Si Si O Si O O O Si Si O O O O O O O O Si O O O Si O Si O O O O O O Si O Si O Si O Si O Si O Si O O O O O O O Hf O O O O O O Hf Hf Hf O Hf O Hf O O Hf O O O O O O O O O O Hf O O Hf O O O O Hf O Hf Hf O O O O Hf O Hf O O Hf O O O Hf Hf O O Hf Hf Hf Hf O Hf Hf O O Hf O Sc Ta O O Ta Ta O O O O O O Ta O O O Sc O O Ta O O O Ta O", "tags": "10100011111111100111100011000101010111110011101110101110000000100111000011211211212212221111122212121121122211221111222221211221111121222221222111111111111111111111111111", "positions_angstrom": [[4.338, 0.312, 12.692], [4.009, 0.845, 6.012], [2.58, 2.456, 12.312], [4.506, 9.771, 6.127], [3.148, 3.468, 6.48], [2.521, 4.906, 7.076], [3.075, 4.924, 9.999], [9.341, 2.962, 9.521], [6.758, 3.397, 15.456], [9.611, 5.53, 11.44], [0.47, 1.343, 11.973], [0.115, 9.421, 12.571], [1.765, 5.49, 10.752], [7.057, 5.769, 10.783], [7.931, 6.469, 16.99], [4.399, 2.02, 8.372], [7.486, 9.611, 6.319], [3.827, 2.013, 9.88], [4.663, 2.517, 13.92], [4.88, 2.173, 11.092], [6.764, 9.293, 12.374], [7.993, 0.663, 6.177], [10.472, 0.589, 6.562], [8.596, 8.468, 5.904], [7.811, 4.31, 14.709], [8.341, 3.35, 10.768], [9.773, 7.464, 6.46], [3.448, 8.718, 5.416], [9.188, 4.302, 8.59], [4.1, 1.922, 12.563], [3.411, 1.947, 7.075], [8.145, 4.8, 11.525], [0.634, 7.739, 5.571], [1.556, 2.064, 11.033], [2.069, 1.305, 7.733], [2.832, 8.725, 12.292], [0.917, 7.002, 12.71], [7.549, 9.658, 10.993], [0.65, 5.605, 11.948], [0.382, 2.768, 10.033], [2.666, 6.396, 6.368], [0.243, 10.16, 8.958], [8.676, 8.718, 10.164], [2.817, 3.322, 10.012], [2.593, 0.989, 10.253], [9.349, 5.873, 6.388], [6.202, 9.86, 10.026], [1.276, 8.421, 11.979], [0.814, 8.168, 10.419], [8.902, 1.745, 8.456], [7.988, 5.71, 15.549], [9.834, 4.478, 7.101], [4.506, 5.342, 10.578], [9.851, 0.341, 12.41], [0.832, 4.44, 13.073], [1.863, 9.152, 7.256], [10.144, 7.732, 8.037], [6.03, 9.548, 5.546], [9.42, 3.087, 6.296], [0.948, 4.583, 7.25], [9.185, 1.55, 6.856], [3.348, 5.159, 8.433], [5.635, 6.515, 10.491], [7.209, 9.273, 7.882], [2.166, 7.961, 6.142], [7.698, 4.596, 13.098], [10.152, 8.682, 9.4], [8.563, 0.373, 11.419], [1.078, 0.036, 7.618], [4.611, 9.432, 7.725], [5.838, 8.989, 8.68], [5.655, 7.423, 9.068], [0.707, 4.133, 16.967], [8.728, 9.572, 18.877], [1.648, 4.298, 24.531], [5.809, 4.267, 20.921], [9.372, 7.295, 17.126], [4.087, 0.788, 24.581], [9.749, 0.837, 19.138], [8.358, 4.344, 20.596], [1.684, 2.551, 22.575], [8.638, 2.534, 18.869], [1.647, 0.797, 24.528], [6.9, 7.792, 24.532], [0.534, 0.807, 20.884], [5.525, 4.292, 23.058], [0.277, 4.294, 23.056], [8.193, 6.041, 24.156], [0.506, 4.158, 20.866], [7.194, 2.554, 20.417], [5.876, 9.479, 18.794], [10.004, 7.958, 19.122], [8.329, 7.602, 20.301], [4.09, 4.29, 24.582], [5.525, 0.79, 23.059], [9.338, 0.793, 24.584], [3.043, 7.79, 20.673], [1.686, 9.542, 22.574], [3.906, 8.33, 17.099], [9.341, 4.292, 24.582], [1.658, 9.013, 15.468], [0.542, 7.979, 20.879], [9.656, 2.545, 22.766], [0.82, 9.746, 18.848], [0.264, 6.027, 19.204], [8.191, 9.54, 24.157], [9.661, 9.546, 22.768], [4.408, 2.54, 22.768], [7.218, 9.478, 20.361], [3.038, 4.268, 20.702], [6.935, 6.043, 22.573], [9.659, 6.043, 22.763], [4.817, 0.604, 16.997], [1.909, 5.995, 20.435], [5.802, 7.814, 20.871], [9.795, 4.224, 19.138], [8.19, 2.542, 24.159], [4.41, 9.539, 22.766], [6.936, 9.537, 22.575], [6.9, 4.294, 24.529], [1.649, 7.791, 24.525], [4.645, 0.865, 19.153], [1.686, 6.039, 22.57], [5.674, 9.247, 16.503], [0.733, 6.032, 15.177], [4.41, 6.04, 22.766], [0.274, 0.796, 23.058], [5.831, 0.725, 20.832], [3.332, 9.645, 18.991], [3.206, 6.018, 18.882], [2.002, 9.646, 20.574], [1.964, 2.53, 20.524], [9.341, 7.79, 24.578], [8.302, 0.773, 20.622], [0.277, 7.792, 23.054], [5.528, 7.79, 23.059], [2.941, 6.04, 24.154], [2.94, 2.542, 24.157], [4.09, 7.79, 24.582], [7.097, 5.958, 20.393], [2.941, 9.539, 24.156], [6.933, 2.541, 22.576], [6.897, 0.791, 24.529], [4.453, 7.649, 19.209], [6.787, 7.606, 16.938], [5.14, 2.375, 15.778], [4.799, 9.011, 12.767], [0.719, 2.51, 18.844], [8.141, 5.498, 18.307], [0.544, 4.09, 14.932], [8.91, 0.064, 15.496], [1.625, 2.615, 15.199], [1.176, 7.807, 17.548], [5.038, 8.797, 14.586], [5.672, 6.02, 18.998], [3.684, 3.494, 16.681], [3.153, 0.849, 20.754], [2.047, 2.705, 17.154], [2.072, 0.777, 17.016], [5.798, 2.567, 18.948], [9.436, 8.812, 15.104], [4.486, 4.306, 19.258], [5.152, 7.464, 11.689], [7.105, 0.038, 15.769], [2.289, 9.425, 17.287], [3.225, 2.471, 18.845], [9.744, 0.748, 16.965], [9.283, 3.562, 14.888], [0.334, 7.695, 15.813], [9.332, 0.864, 13.875]]}, "structure_after_r2SCAN": {"cell_angstrom": [10.5, 10.5, 30.0], "elements": "O O O Si O Si Si Si O O O O O O Si O Si Si O O O O O O Si O Si O O Si Si Si O Si O O O Si Si O O O O O O O O Si O O O Si O Si O O O O O O Si O Si O Si O Si O Si O Si O O O O O O O Hf O O O O O O Hf Hf Hf O Hf O Hf O O Hf O O O O O O O O O O Hf O O Hf O O O O Hf O Hf Hf O O O O Hf O Hf O O Hf O O O Hf Hf O O Hf Hf Hf Hf O Hf Hf O O Hf O Sc Ta O O Ta Ta O O O O O O Ta O O O Sc O O Ta O O O Ta O", "tags": "10100011111111100111100011000101010111110011101110101110000000100111000011211211212212221111122212121121122211221111222221211221111121222221222111111111111111111111111111", "positions_angstrom": [[4.298, 0.236, 12.662], [4.009, 0.845, 6.012], [2.629, 2.426, 12.314], [4.506, 9.771, 6.127], [3.148, 3.468, 6.48], [2.521, 4.906, 7.076], [3.066, 4.952, 9.996], [9.381, 2.946, 9.49], [6.826, 3.228, 15.382], [9.562, 5.529, 11.414], [0.419, 1.529, 11.999], [0.287, 9.525, 12.415], [1.74, 5.543, 10.698], [7.07, 5.648, 10.606], [7.96, 6.244, 16.733], [4.399, 2.02, 8.372], [7.486, 9.611, 6.319], [3.828, 2.008, 9.879], [4.738, 2.42, 13.889], [4.904, 2.108, 11.072], [6.826, 9.361, 12.371], [7.993, 0.663, 6.177], [10.472, 0.589, 6.562], [8.596, 8.468, 5.904], [7.813, 4.113, 14.517], [8.384, 3.271, 10.736], [9.773, 7.464, 6.46], [3.448, 8.718, 5.416], [9.188, 4.302, 8.59], [4.133, 1.851, 12.544], [3.411, 1.947, 7.075], [8.128, 4.727, 11.432], [0.634, 7.739, 5.571], [1.572, 2.117, 11.031], [2.069, 1.305, 7.733], [2.909, 8.564, 12.118], [0.843, 7.016, 12.697], [7.583, 9.668, 10.966], [0.61, 5.609, 11.883], [0.436, 2.789, 9.963], [2.666, 6.396, 6.368], [0.243, 10.16, 8.958], [8.681, 8.688, 10.153], [2.847, 3.345, 10.055], [2.571, 1.008, 10.246], [9.349, 5.873, 6.388], [6.2, 9.845, 10.032], [1.328, 8.386, 11.888], [0.822, 8.098, 10.356], [8.902, 1.745, 8.456], [8.056, 5.533, 15.282], [9.834, 4.478, 7.101], [4.483, 5.378, 10.586], [9.903, 0.378, 12.311], [0.851, 4.358, 12.878], [1.863, 9.152, 7.256], [10.144, 7.732, 8.037], [6.03, 9.548, 5.546], [9.42, 3.087, 6.296], [0.948, 4.583, 7.25], [9.185, 1.55, 6.856], [3.348, 5.159, 8.433], [5.681, 6.467, 10.438], [7.209, 9.273, 7.882], [2.166, 7.961, 6.142], [7.576, 4.464, 12.944], [10.152, 8.676, 9.384], [8.633, 0.379, 11.297], [1.078, 0.036, 7.618], [4.611, 9.432, 7.725], [5.838, 8.989, 8.68], [5.655, 7.423, 9.068], [0.605, 3.759, 16.738], [8.706, 9.261, 18.643], [1.615, 3.973, 24.251], [5.776, 3.94, 20.626], [9.387, 7.084, 16.845], [4.054, 0.464, 24.301], [9.72, 0.522, 18.896], [8.322, 4.041, 20.291], [1.65, 2.226, 22.295], [8.618, 2.217, 18.598], [1.614, 0.473, 24.248], [6.867, 7.467, 24.252], [0.498, 0.484, 20.618], [5.492, 3.967, 22.778], [0.244, 3.97, 22.776], [8.16, 5.716, 23.876], [0.47, 3.839, 20.579], [7.159, 2.255, 20.127], [5.858, 9.192, 18.551], [9.987, 7.65, 18.842], [8.301, 7.282, 20.024], [4.057, 3.966, 24.302], [5.491, 0.465, 22.779], [9.305, 0.469, 24.304], [3.014, 7.464, 20.396], [1.652, 9.218, 22.294], [3.92, 8.022, 16.873], [9.308, 3.968, 24.302], [1.721, 8.69, 15.181], [0.516, 7.65, 20.601], [9.623, 2.221, 22.486], [0.807, 9.442, 18.578], [0.252, 5.715, 18.907], [8.158, 9.216, 23.877], [9.628, 9.221, 22.488], [4.375, 2.216, 22.488], [7.201, 9.159, 20.105], [3.006, 3.947, 20.402], [6.902, 5.718, 22.293], [9.626, 5.718, 22.482], [4.772, 0.333, 16.79], [1.872, 5.675, 20.156], [5.773, 7.489, 20.589], [9.771, 3.92, 18.835], [8.157, 2.218, 23.879], [4.377, 9.215, 22.486], [6.903, 9.212, 22.295], [6.866, 3.97, 24.249], [1.616, 7.466, 24.245], [4.6, 0.544, 18.931], [1.653, 5.714, 22.29], [5.684, 9.005, 16.346], [0.852, 5.695, 15.064], [4.377, 5.716, 22.486], [0.241, 0.471, 22.778], [5.8, 0.421, 20.577], [3.315, 9.329, 18.742], [3.159, 5.707, 18.598], [1.974, 9.319, 20.306], [1.93, 2.205, 20.266], [9.308, 7.466, 24.298], [8.263, 0.471, 20.361], [0.244, 7.467, 22.774], [5.495, 7.465, 22.779], [2.908, 5.715, 23.874], [2.907, 2.217, 23.877], [4.057, 7.465, 24.302], [7.061, 5.645, 20.11], [2.908, 9.214, 23.876], [6.9, 2.216, 22.296], [6.864, 0.466, 24.249], [4.416, 7.313, 18.931], [6.797, 7.353, 16.729], [5.212, 2.188, 15.737], [4.844, 8.951, 12.667], [0.699, 2.178, 18.578], [8.155, 5.238, 18.017], [0.558, 3.812, 14.696], [8.889, -0.264, 15.28], [1.671, 2.356, 14.967], [1.172, 7.536, 17.254], [5.016, 8.618, 14.446], [5.641, 5.691, 18.703], [3.665, 3.267, 16.576], [3.116, 0.518, 20.532], [2.019, 2.386, 16.926], [2.047, 0.472, 16.74], [5.772, 2.241, 18.638], [9.455, 8.522, 14.77], [4.431, 3.988, 18.929], [5.369, 7.397, 11.697], [7.091, -0.216, 15.6], [2.295, 9.121, 17.021], [3.184, 2.096, 18.614], [9.754, 0.382, 16.736], [9.283, 3.35, 14.564], [0.366, 7.405, 15.486], [9.295, 0.733, 13.778]]}, "run_times": ["melt and quench of 2 cells with the learned potential PET-MAD, 64 runs (170 atoms): 2,195 to 5,505 s each on 4 vCPUs (AMD EPYC, Intel Xeon).", "r²SCAN relaxation, 126 runs (170 atoms): 146 to 971 s each on 16 vCPUs (AMD EPYC, Intel Xeon).", "HSE06 single point, 4 runs (170 atoms): 446 to 531 s each on 16 vCPUs (AMD EPYC)."]}